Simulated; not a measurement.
{"formula": "La2Pt3Sn", "space_group": "P6_3/mmc", "property": "electric field gradients and quadrupole couplings", "method": {"name": "r²SCAN", "program": "dft", "known_error": "These runs use's own PAW data, which differ from the ground state's."}, "notes": ["The gradients are for atoms at rest. Vzz is the tensor's principal value of largest size. A coupling is the size of eQVzz/h, for the isotope's tabulated quadrupole moment Q (Stone, IAEA, INDC(NDS)-0833, 2021). A site's number counts its element's sites in the structure's order.", "Spin–orbit coupling is left out, which can move the gradients at and beside Pt and Sn. In our tests it moved some heavy elements' by next to nothing, and Bi's in Bi₂Se₃ by over half."], "caution": "Some of these results are doubtful; see the notes after them.", "values": {"sites": {"La": {"Vzz_1e21_V_per_m2": -4.13, "asymmetry": 0.0, "isotope": "139La", "quadrupole_coupling_size_MHz": 20.6, "highest_NQR_line_MHz": 4.41}, "Pt1": {"Vzz_1e21_V_per_m2": 34.5, "asymmetry": 0.0, "Vzz_axis": "along c"}, "Pt2": {"Vzz_1e21_V_per_m2": 17.9, "asymmetry": 0.0, "Vzz_axis": "along c"}, "Sn": {"Vzz_1e21_V_per_m2": 11.1, "asymmetry": 0.0}}}, "structure": {"cell": {"a": 4.537, "c": 16.364}, "sites": [["La", "4e", 0, 0, 0.1191], ["Pt", "2c", "1/3", "2/3", 0.25], ["Pt", "4f", "1/3", "2/3", 0.5011], ["Sn", "2d", "1/3", "2/3", 0.75]], "relaxed_in": "r²SCAN", "starting_structure": "a calculated one from the Alexandria database"}, "ground_state": {"method": "r²SCAN", "program": "dft", "energy_above_hull_meV_per_atom": 77, "magnetic_order": "none"}, "notes_on_the_results": {"notes": ["By Löwdin's projections in the DFT code, Pt1's d orbitals hold 9.08 electrons, and dxy + dx²−y² − (dxz + dyz)/2 − dz² is −0.10, with z along the axis of Vzz; Pt2's d orbitals hold 9.04 electrons, and dxy + dx²−y² − (dxz + dyz)/2 − dz² is −0.16, with z along the axis of Vzz. These counts move charge from anions to cations, so they compare only between sites with like neighbours, and to about 0.03 electron. A positive imbalance makes Vzz more positive, but uneven p orbitals, which aren't counted, often outweigh it.", "The gradient at Pt1 and Pt2 is what is left of large parts that cancel.", "At La and Sn, a coarser mesh of k-points may change the gradient by up to a quarter, or by 0.04 × 10²¹ V/m² where it is small.", "We haven't compared a gradient at Pt1 and Pt2 with measurement, so the known error doesn't cover it."]}, "run_times": {"this_property": ["r²SCAN single point with electric field gradients (12 atoms, 784 k-points): 78 s on 4 vCPUs (Intel Xeon).", "r²SCAN single point with electric field gradients on a coarser k-mesh as a check (12 atoms, 363 k-points): 42 s on 4 vCPUs (Intel Xeon).", "r²SCAN single point (12 atoms, 363 k-points): 41 s on 4 vCPUs (Intel Xeon).", "Together these used 11 vCPU-minutes."]}}